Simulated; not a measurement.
{"formula": "Ba2PbB6O12", "space_group": "R-3", "property": "electric field gradients and quadrupole couplings", "method": {"name": "r²SCAN", "program": "dft", "known_error": "In our tests on 74 crystals, 83 quadrupole couplings of various elements lay typically 10% from the measured ones, and within 25% four times in five, though small ones can be far off."}, "notes": ["The gradients are for atoms at rest. Vzz is the tensor's principal value of largest size. A coupling is the size of eQVzz/h, for the isotope's tabulated quadrupole moment Q (Stone, IAEA, INDC(NDS)-0833, 2021). A site's number counts its element's sites in the structure's order.", "Spin–orbit coupling is left out, which can move the gradients at and beside Pb. In our tests it moved some heavy elements' by next to nothing, and Bi's in Bi₂Se₃ by over half.", "We haven't compared a gradient at Pb with measurement, so the known error doesn't cover it.", "The remaining notes are on the crystal's structure and ground state.", "The gap in r²SCAN is typically 20 to 30% too narrow, by our tests.", "With spin–orbit coupling a gap in r²SCAN is usually too narrow, so it needn't be nearer the real one than the gap without."], "structure": {"cell": {"a": 7.23, "c": 18.66}, "sites": [["Ba", "6c", 0, 0, 0.2033], ["Pb", "3a", 0, 0, 0], ["B", "18f", 0.0394, 0.2134, 0.5801], ["O", "18f", 0.0059, 0.2631, 0.9077], ["O", "18f", 0.0377, 0.2069, 0.4174]], "relaxed_in": "r²SCAN", "starting_structure": "a calculated one from the Materials Cloud three-dimensional crystals database, as copied in the data set Massive Atomic Diversity"}, "values": {"sites": {"Ba": {"Vzz_1e21_V_per_m2": 10.2, "asymmetry": 0.0, "isotope": "137Ba", "quadrupole_coupling_size_MHz": 58.5, "highest_NQR_line_MHz": 29.2}, "Pb": {"Vzz_1e21_V_per_m2": -14.2, "asymmetry": 0.0}, "B": {"Vzz_1e21_V_per_m2": 2.56, "asymmetry": 0.62, "Vzz_axis": "at 90° to its shortest bond (to O)", "isotope": "11B", "quadrupole_coupling_size_MHz": 2.51, "highest_NQR_line_MHz": 1.33}, "O1": {"Vzz_1e21_V_per_m2": -6.31, "asymmetry": 0.19, "isotope": "17O", "quadrupole_coupling_size_MHz": 3.91, "highest_NQR_line_MHz": 1.16}, "O2": {"Vzz_1e21_V_per_m2": 7.69, "asymmetry": 0.5, "isotope": "17O", "quadrupole_coupling_size_MHz": 4.76, "highest_NQR_line_MHz": 1.37}}}, "ground_state": {"method": "r²SCAN", "program": "dft", "energy_above_hull_meV_per_atom": 10, "magnetic_order": "none"}, "notes_on_the_results": {"notes": ["By Löwdin's projections, B's p orbital along the axis of Vzz holds 0.53 electrons, and the two across it 0.63 each on average. These counts move charge from anions to cations, so they compare only between sites with like neighbours, and to about 0.03 electron. In our tests an imbalance of under 0.2 electron followed the gradient poorly."]}, "run_times": {"this_property": ["r²SCAN single point with electric field gradients (21 atoms, 5×5×5 k-mesh): 14 s on 4 vCPUs (AMD EPYC).", "r²SCAN single point (21 atoms, 5×5×5 k-mesh): 19 s on 4 vCPUs (AMD EPYC).", "Together these used 2.2 vCPU-minutes."]}}